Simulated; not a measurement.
{"property": "binding energies and charge levels of a defect pair", "host": "bixbyite In₂O₃", "formula": "In2O3", "space_group": "Ia-3", "defect": "Si on a site of In next to an interstitial H", "symbol": "Si_In–H_i", "method": "The defects' values and the gaps are calculated by DFT, and not measured. The main ones are the hybrid HSE06's, with PBE0's and r²SCAN's beside them where those were obtained. The program is the DFT code, a plane-wave PAW code, at 420 eV, with one mean-value k-point in each supercell. In every functional the cell is held at r²SCAN's lattice, and the host's sites and the distances between them are r²SCAN's. At each charge r²SCAN relaxed many starts in the small cell (sites, bonds made or broken, spins and random moves), and the best of those in the main cell. HSE06 then relaxed the best few at the charges that might be stable, with further starts where a carrier might settle on one atom. PBE0, whose gap is wider, relaxed HSE06's lowest states again. Charged cells have Kumagai and Oba's correction (Phys. Rev. B 89, 195205), by our own code, with the static permittivity. Band edges are the perfect crystal's in the same functional, a hybrid's from a coarse mesh plus r²SCAN's change to a fine one, and they aren't shifted to the measured gap. As a check of the size, r²SCAN's lowest structures were relaxed again in the large cell. There is no spin–orbit coupling, dispersion term or vibrational energy. Each run's spin is collinear and fixed. Open shells with no net spin were tried only on dangling bonds in a covalent crystal, or where some moments had turned over by themselves. Holes on separate anions were mostly tried only with parallel spins, so their net spin is undecided.", "known_error": "Against 60 measured levels of pairs, most of them in Si and none a deep one in an oxide, this method's HSE06 missed by 0.09 eV on average and by at most 0.42, so close levels or spins may be in the wrong order, and 14 of the 60 came out metastable or at or beyond a band's edge. Against 18 measured binding energies HSE06 missed by 0.21 eV on average and by at most 0.74, nearly always binding too strongly. Other functionals' values weren't checked against measurements. Levels in wide-gap oxides and nitrides are probably less sure, since they move with the share of exact exchange. The large cell moved about 95% of r²SCAN's levels and bindings by 0.09 eV or less, though it tends to move a layered host's further. Searching 61 defects again, with three times the random moves, found a lower state in HSE06 for 5 of them, by 0.2 to 0.5 eV, and at 7 of 183 stable charges.", "definitions": "The two parts are nearest neighbours of their kinds of site, and an interstitial lies beside its partner or on an atom beside it. A binding energy is the separate parts' energy less the pair's, so it's positive where they attract. At a fixed charge the parts share it in the cheapest way that their counted states allow, which may leave a hole (h⁺) or an electron (e⁻) to the crystal. At a given Fermi level each has its own stable charge, and electrons come and go at that level. A neutral defect is the lowest of its neutral state and its charged ones with their carriers given to the crystal, at the band's edge or self-trapped. Each charge has the lowest sites, shape and spin that were found for it, so a level may join states on unlike sites. Levels are thermodynamic. Stable charges, structures and unlabelled values are HSE06's. A level at or just beyond an edge is of a localised state, and may lie inside the real gap, above all where HSE06's is too narrow. Another functional's values are for the same charges, from its own valence band, and may lie outside its own gap. They're left out where no such state was obtained in it, or its lowest isn't counted. A state isn't counted if a carrier has over 30% of its weight spread on the far half of the atoms, so shallow, hydrogen-like levels are missing, and such a donor or acceptor shows as charged across the gap. Nor is one in which the host breaks down at an extreme charge, by joining its anions with more holes than the parts bring or by further atoms leaving their sites, though most that have a milder charge's shape do count, as do most pairs with v_O at +2. Such states weren't searched in full. A state's energy is its cell's less the perfect cell's, with its electrons exchanged at the valence band's top and no reservoir for its atoms. Its nearest atoms are in Å from its middle. An atom's moment is the spin in its share of the cell, which can be a neighbour's dangling bond's. A small v is a vacancy.", "band_gap_eV": {"HSE06": 2.6, "PBE0": 3.3, "r2SCAN": 1.66}, "binding_energies": {"at_fixed_charge": [{"reaction": "Si_In(+1) + H_i(+1) → Si_In–H_i(+2)", "binding_eV": {"HSE06": 0.3, "PBE0": 0.31, "r2SCAN": 0.22, "r2SCAN_in_the_large_cell": 0.2}}], "by_fermi_level_in_HSE06": [{"fermi_level": "the host's own trapped hole's", "reaction": "Si_In(+1) + H_i(+1) → Si_In–H_i(+2)", "binding_eV": {"HSE06": 0.3}}, {"fermi_level": "mid-gap", "reaction": "Si_In(+1) + H_i(+1) → Si_In–H_i(+2)", "binding_eV": {"HSE06": 0.3}}, {"fermi_level": "the conduction band's bottom", "reaction": "Si_In(+1) + H_i(+1) → Si_In–H_i(+2)", "binding_eV": {"HSE06": 0.3}}], "between_neutral_defects_in_HSE06": {"binding_eV": {"HSE06": 0.3}, "with_their_carriers_in_the_crystal": ["Si_In–H_i(+2)", "Si_In(+1)", "H_i(+1)"]}}, "stable_charges_in_HSE06": [2], "charge_transition_levels": [], "parts_alone": {"Si_In": {"stable_charges_in_HSE06": [1], "charge_transition_levels": []}, "H_i": {"stable_charges_in_HSE06": [1], "charge_transition_levels": []}}, "states": [{"method": "HSE06", "charge": 2, "stable_for_fermi_levels_eV": [0.0, 2.6], "net_spin_μB": 0, "structure": "One Si lies 0.30 Å from a 6-fold site of In, with 4 O at 1.67 to 1.69 Å. One H lies between the sites, with 1 O at 0.97 Å. Those two atoms are 3.89 Å apart.", "energy_eV": {"HSE06": 4942.142}, "of_which_Kumagai_Oba_correction_eV": 0.392, "nearest_atoms": ["Si 1.18 1.23 -0.94", "H -1.18 -1.23 0.94", "O -0.59 -0.56 0.54", "O 2.24 2.11 -1.87", "O 0.36 0.17 -1.96", "O 0.32 2.14 0.19", "O 2.20 0.32 0.05", "O -2.29 -2.41 0.25", "In -1.32 -1.28 -1.36", "O 0.09 -2.49 2.58", "O -2.72 -0.10 2.55", "In 1.28 -0.99 1.67", "In -1.29 1.26 1.59", "O -0.43 2.83 -2.32", "In -1.34 -3.88 1.61", "In -3.88 -1.64 1.60", "O 0.05 0.30 3.00", "In -1.33 -1.29 3.81", "O -2.66 -2.86 3.00"], "next_state_found": {"method": "HSE06", "higher_by_eV": {"HSE06": 0.36}, "net_spin_μB": 0, "structure": "One Si lies 0.46 Å from a 6-fold site of In, with 4 O at 1.64 to 1.69 Å and 1 H at 2.04 Å. One H lies between the sites, with 1 O at 0.99 Å. Those two atoms are 2.04 Å apart."}}], "search": {"charges_tried": [0, 1, 2], "r2SCAN_relaxations_in_the_small_cell": 222, "r2SCAN_relaxations_in_the_main_cell": 8, "HSE06_relaxations": 4}, "host_crystal": {"lattice": "relaxed in r²SCAN", "primitive_cell_Å": ["5.0785 5.0785 5.0785", "5.0785 -5.0785 -5.0785", "-5.0785 5.0785 -5.0785"], "atoms_Å": ["In 0.0000 0.0000 0.0000", "In 0.0000 5.0785 0.0000", "In 0.0000 0.0000 -5.0785", "In 5.0785 0.0000 0.0000", "In -2.1945 5.0785 -2.5393", "In 7.2731 0.0000 -2.5393", "In 2.1945 0.0000 -2.5393", "In 2.8840 5.0785 -2.5393", "In 2.5393 2.8840 0.0000", "In 2.5393 2.1945 -5.0785", "In 7.6178 2.1945 0.0000", "In -2.5393 2.8840 -5.0785", "In 0.0000 2.5393 -7.2731", "In 5.0785 2.5393 2.1945", "In 5.0785 2.5393 -2.8840", "In 0.0000 2.5393 -2.1945", "O 0.9685 1.4232 -3.7361", "O 4.1100 3.6553 -1.3424", "O -0.9685 3.6553 -3.7361", "O 6.0471 1.4232 -1.3424", "O 0.9685 8.7339 -1.3424", "O 4.1100 -3.6553 -3.7361", "O -0.9685 6.5017 -1.3424", "O 6.0471 -1.4232 -3.7361", "O 1.3424 6.0471 -3.6553", "O 3.7361 -0.9685 -1.4232", "O 1.3424 4.1100 -1.4232", "O 3.7361 0.9685 -3.6553", "O 3.7361 6.0471 3.6553", "O 1.3424 -0.9685 -8.7339", "O 3.7361 4.1100 1.4232", "O 1.3424 0.9685 -6.5017", "O 1.4232 6.4210 0.9685", "O 3.6553 -1.3424 -6.0471", "O 3.6553 6.4210 -0.9685", "O 1.4232 -1.3424 -4.1100", "O 3.6553 3.7361 -4.1100", "O 1.4232 1.3424 -0.9685", "O 1.4232 3.7361 -6.0471", "O 3.6553 1.3424 0.9685"], "static_permittivity_in_r2SCAN_xx_yy_zz": [10.5, 10.5, 10.5], "supercells": {"small": {"atoms": 80, "nearest_image_Å": 10.2}, "main": {"atoms": 160, "nearest_image_Å": 14.4, "matrix": [[-1, 1, 0], [-1, -1, -2], [-1, -2, -1]], "k_point": [-0.02, 0.52, -0.25]}, "large": {"atoms": 320, "nearest_image_Å": 17.6}}}, "notes_on_the_results": {"notes_with_values_in_HSE06_unless_they_name_another_method": ["In HSE06 the host traps a hole by itself, 0.11 eV from the band's edge, so a further one that a defect holds no more than 0.05 eV deeper isn't counted."]}, "run_times": ["search of many r²SCAN relaxations, four at a time, in the small cell, 7 runs (80 to 81 atoms): 819 to 1,959 s each on 16 vCPUs (AMD EPYC, Intel Xeon).", "r²SCAN relaxation, in the main cell, 9 runs: 64 to 415 s each on 8 vCPUs (AMD EPYC, Intel Xeon).", "HSE06 band edges, in the primitive cell (40 atoms): 15 s on 32 vCPUs (AMD EPYC).", "r²SCAN band edges, in the primitive cell, 2 runs (40 atoms): 7 to 12 s each on 32 vCPUs (AMD EPYC).", "HSE06 relaxation, in the main cell, 5 runs: 6 to 8 s each on one H100.", "r²SCAN relaxation, in the large cell: 54 s on 32 vCPUs (AMD EPYC).", "r²SCAN relaxation, in the large cell: 7 s on one H100.", "PBE0 relaxation, in the main cell, 2 runs: 6 to 7 s each on one H100.", "PBE0 band edges, in the primitive cell (40 atoms): 12 s on 32 vCPUs (AMD EPYC)."]}